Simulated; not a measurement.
{"reaction": "[Mo(NH2)5]2 → 2 Mo(NH2)5", "what": "Splitting the dimer of pentaamidomolybdenum, in the gas", "ligands": {"NH2": "amido"}, "about": "Each species is calculated as one uncharged molecule in vacuum, in its lowest form found, whatever its form in a real solid, liquid or vapour. Molecules are chosen to fill series, and some have never been made.", "series": ["Splitting the dimer of M(NH2)5, in the gas", "Splitting the dimer of MoZ5, in the gas"], "method": {"program": "The DFT code, in Gaussian basis sets, with all electrons and scalar relativity (X2C).", "structures": "Shapes, conformers and spins were searched with the learned potential OrbMol-v2. The lowest few of each spin were then relaxed in PBE0-D3(BJ), which also gave the harmonic vibrations. That used x2c-TZVPPall on C and H, and the energies' basis on other atoms.", "energies": "Single points on those structures, each with a search for lower electronic states, in x2c-TZVPPall (quadruple zeta from K on) with added diffuse functions, and with no counterpoise correction. Open shells are unrestricted, and so is a singlet where that lowers it. Each species has the spin that is lowest in ωB97M-V, which is the main method. ωB97M(2) is a double hybrid. Its second-order term can fail badly for a partly filled d shell, above all in the first row.", "thermal_terms": "An ideal gas at 1 bar, of rigid rotors with PBE0-D3(BJ)'s unscaled harmonic vibrations. The entropy of modes under about 100 cm⁻¹ is damped by Grimme's formula. Only one conformer counts, so entropies and free energies of floppy molecules are rough. All the methods share these terms, and the spin–orbit shift.", "charges_and_bond_orders": "Intrinsic charges and spin populations come from the DFT code's own form of intrinsic atomic orbitals, and bond orders are Wiberg–Mayer indices in similar orbitals.", "spin_orbit_coupling": "Its shift is that of self-consistent two-component PBE0, in a triple-zeta basis with spin–orbit core potentials on heavy atoms. A light degenerate radical has its first-order lowering instead, and a free F, Cl or Br atom has its hydride's shift plus that lowering (an atom's from the DFT code's built-in PBE atom)."}, "check_against_measurements": "This reaction counts as unchecked, as the check had too few cases like it. On 20 measured enthalpies of splitting dimers (halides of Li, Na, K, Al, Ga, In, Sn and Fe, and Al2Me6), ωB97M-V is off by a mean of 5 kJ/mol (3.1%), and passes the marks that were set beforehand.", "check_of_the_search": "Of 139 random reactions that were searched again, with 2.5 times the effort and other random starts, 0 of 263 species and 2 of 32 saddles came out over 4 kJ/mol lower. The largest fall in a barrier was 41 kJ/mol (13%). The reaction enthalpies moved by a mean of 0.1 kJ/mol (0.04%). That leaves out 1 whose repeat hadn't ended.", "doubts": ["Some of these results are doubtful; see the notes after them."], "products_less_reactants": {"enthalpy_at_298_K_kJ_per_mol": {"ωB97M-V": 47.2, "PBE0-D3(BJ)": 54.3, "r²SCAN-D4": 53.0, "ωB97M(2)": 64.6}, "agreement": "The 4 values agree on its sign. They span 17 kJ/mol, or 37% of ωB97M-V's.", "no_value": {"CCSD(T)": "A species has opposed spins, which this run wasn't set up to hold."}, "its_parts_kJ_per_mol": {"ωB97M-V electronic energy": 57.1, "spin–orbit shift": -0.1, "PBE0-D3(BJ) zero-point energy": -12.7, "heating to 298 K": 2.9}, "PBE0-D3(BJ)_entropy_at_298_K_J_per_mol_K": 213, "ωB97M-V_Gibbs_energy_at_1_bar_kJ_per_mol": {"298 K": -16, "500 K": -63, "700 K": -110}, "D3(BJ)_dispersion's_part_of_PBE0's_value_kJ_per_mol": 38.0}, "repeat_with_ωB97M-V's_structures": {"reaction": {"enthalpy_at_298_K_kJ_per_mol": {"ωB97M-V": 48.8, "PBE0-D3(BJ)": 55.9, "r²SCAN-D4": 54.6, "ωB97M(2)": 66.1}, "change_from_the_first_kJ_per_mol": {"ωB97M-V electronic energy": 0.0, "zero-point energy": 2.6}}}, "ceilings_on_the_rate": {"method": "A rough ceiling, as no path was searched: the equilibrium constant, times the rate at which the two products would rejoin if every collision of hard spheres 5 Å across did so, and at most kT/h. A barrier to rejoining, a change of spin or the need to line up makes the real rate lower, perhaps by powers of ten. It's the forward rate alone, in the high-pressure limit, so a small molecule at a reactor's pressure can be far slower, and a surface far faster. The rates aren't checked against measurements, and an error of 10 kJ/mol changes one 8-fold at 300 °C. The methods share their entropies, whose error can be tenfold too, and isn't in the spread.", "200 °C": "In every method it's at the cap that kT/h sets, 10^13.0 per s, so the energies don't limit it.", "300 °C": "In every method it's at the cap that kT/h sets, 10^13.1 per s, so the energies don't limit it.", "400 °C": "In every method it's at the cap that kT/h sets, 10^13.1 per s, so the energies don't limit it."}, "species": [{"species": "[Mo(NH2)5]2", "name": "pentaamidomolybdenum dimer", "formula": "H20Mo2N10", "spin": "singlet", "⟨S²⟩_in_ωB97M-V": 1.018, "spins_tried": ["singlet", "triplet"], "electronic_energies_of_other_low_spins_over_this_one_kJ_per_mol": {"triplet": {"ωB97M-V": 0.0, "PBE0-D3(BJ)": 0.3, "r²SCAN-D4": 0.5, "ωB97M(2)": 0.2}}, "starts_relaxed": {"by the learned potential": 94, "by DFT, until clearly higher": 5}, "in_PBE0-D3(BJ)": {"bonds_to_the_centre": [{"ligand": "NH2", "count": 4, "distances_Å": {"Mo–N": 1.967}, "bond_order": 0.95, "relaxed_force_constant_N_per_m": 300, "ligand's_intrinsic_charge_e": -0.3}, {"ligand": "NH2", "count": 4, "distances_Å": {"Mo–N": 1.981}, "bond_order": 0.92, "relaxed_force_constant_N_per_m": 272, "ligand's_intrinsic_charge_e": -0.33}, {"ligand": "NH2", "count": 2, "binds": "bridging", "distances_Å": {"Mo–N": [2.192, 2.197]}, "sum_of_those_bonds'_orders": 0.91, "ligand's_intrinsic_charge_e": -0.33}], "angles_degrees": {"N–Mo–N": [71, 88, 90, 91, 109, 161, 175]}, "distance_between_the_centres_Å": 3.566, "bond_order_between_the_centres": 0.0, "centre's_charge_e": {"intrinsic": 1.59, "Bader": 2.43}, "centre's_intrinsic_spin_population": 1.1, "dipole_moment_D": 0.8, "highest_filled_level_eV": -5.87, "orbital_gap_eV": 4.11, "zero_point_energy_kJ_per_mol": 679.7, "entropy_at_298_K_J_per_mol_K": 622, "strongest_harmonic_infrared_bands_[cm⁻¹,km/mol]": [[448, 364], [478, 183], [583, 376], [686, 485], [707, 188]], "atoms_Å": "Mo 0.000 0.000 0.000; N -1.320 -1.229 -0.786; H -2.314 -1.143 -0.635; H -1.087 -2.155 -1.112; N 0.542 1.303 -1.370; H 1.400 1.229 -1.895; H 0.173 2.241 -1.418; N -1.435 1.204 0.647; H -2.181 1.619 0.105; H -1.510 1.493 1.615; N 1.491 -1.209 -0.491; H 1.704 -1.585 -1.405; H 2.169 -1.542 0.184; N 1.349 0.954 1.448; H 2.298 0.947 1.094; H 1.106 1.931 1.558; Mo 1.205 -0.120 3.354; N 2.523 1.125 4.110; H 3.524 1.023 4.024; H 2.301 2.030 4.498; N 0.643 -1.439 4.699; H 1.047 -2.358 4.805; H -0.178 -1.351 5.280; N 2.691 -1.330 2.839; H 2.672 -2.341 2.897; H 3.642 -1.043 2.648; N -0.242 1.085 3.980; H -0.153 2.083 4.126; H -1.126 0.786 4.371; N -0.142 -1.074 1.913; H -1.099 -1.068 2.244; H 0.093 -2.051 1.781"}}, {"species": "Mo(NH2)5", "name": "pentaamidomolybdenum", "formula": "H10MoN5", "spin": "doublet", "⟨S²⟩_in_ωB97M-V": 0.757, "starts_relaxed": {"by the learned potential": 40, "by DFT, until clearly higher": 1}, "in_PBE0-D3(BJ)": {"bonds_to_the_centre": [{"ligand": "NH2", "count": 2, "distances_Å": {"Mo–N": 1.955}, "bond_order": 0.91, "relaxed_force_constant_N_per_m": 308, "ligand's_intrinsic_charge_e": -0.34}, {"ligand": "NH2", "count": 2, "distances_Å": {"Mo–N": 1.976}, "bond_order": 0.93, "relaxed_force_constant_N_per_m": 300, "ligand's_intrinsic_charge_e": -0.31}, {"ligand": "NH2", "count": 1, "distances_Å": {"Mo–N": 1.936}, "bond_order": 0.98, "relaxed_force_constant_N_per_m": 351, "ligand's_intrinsic_charge_e": -0.29}], "angles_degrees": {"N–Mo–N": [87, 96, 116, 127, 168]}, "centre's_charge_e": {"intrinsic": 1.59, "Bader": 2.4}, "centre's_intrinsic_spin_population": 1.07, "dipole_moment_D": 0.53, "highest_filled_level_eV": -6.22, "orbital_gap_eV": 4.46, "zero_point_energy_kJ_per_mol": 333.5, "entropy_at_298_K_J_per_mol_K": 417, "strongest_harmonic_infrared_bands_[cm⁻¹,km/mol]": [[337, 288], [571, 291], [685, 199], [696, 310], [1560, 133]], "atoms_Å": "Mo 0.000 0.000 0.000; N 1.679 0.665 0.748; H 1.847 1.630 0.988; H 2.543 0.144 0.746; N 0.961 -1.673 -0.425; H 0.785 -2.258 -1.232; H 1.834 -1.965 -0.005; N -1.245 -0.787 1.256; H -1.248 -1.766 1.489; H -1.955 -0.260 1.736; N -0.687 1.846 0.149; H -1.340 2.277 -0.492; H -0.290 2.570 0.734; N -0.562 0.042 -1.872; H -0.287 -0.643 -2.559; H -0.983 0.843 -2.318"}}], "notes_on_the_results": {"doubts": ["In ωB97M-V, [Mo(NH2)5]2 is a mixture of spins (⟨S²⟩ is 1.02, against 0.00 for a pure singlet), and its energy isn't corrected for that.", "In ωB97M-V the triplet of [Mo(NH2)5]2 is only 0 kJ/mol higher, which is too little to be sure of its spin."], "remarks": ["The dimer is bridged by 2 NH2."]}, "run_times": ["search over shapes, conformers and spins, with the learned potential OrbMol-v2, 2 runs (16 to 32 atoms): 143 to 734 s each on 4 vCPUs (AMD EPYC).", "PBE0-D3(BJ) relaxations and vibrations, in the DFT code (32 atoms): 384 s on one H200.", "single points in four functionals, with PBE0's charges and bond orders, in the DFT code, 3 runs (32 atoms): 391 to 1,295 s each on 16 vCPUs (AMD EPYC, Intel Xeon).", "PBE0-D3(BJ) relaxations and vibrations, in the DFT code (16 atoms): 249 s on 8 vCPUs (AMD EPYC).", "single points in four functionals, with PBE0's charges and bond orders, in the DFT code, 2 runs (16 atoms): 121 to 124 s each on 8 vCPUs (AMD EPYC).", "PBE0 single points without and with spin–orbit coupling, in the DFT code (32 atoms): 411 s on 16 vCPUs (AMD EPYC).", "CCSD(T) in a triple-zeta basis, and MP2 in a quadruple-zeta one, in the DFT code (32 atoms): 906 s on one H200.", "CCSD(T) in a triple-zeta basis, and MP2 in a quadruple-zeta one, in the DFT code (32 atoms): 1,199 s on one H100.", "PBE0 single points without and with spin–orbit coupling, in the DFT code (16 atoms): 88 s on 4 vCPUs (AMD EPYC).", "CCSD(T) in a triple-zeta basis, and MP2 in a quadruple-zeta one, in the DFT code, in which at least one calculation stopped for want of memory (16 atoms): 180 s on 16 vCPUs (AMD EPYC).", "CCSD(T) in a triple-zeta basis, and MP2 in a quadruple-zeta one, in the DFT code (16 atoms): 544 s on 32 vCPUs (AMD EPYC).", "ωB97M-V relaxation and vibrations, in the DFT code (32 atoms): 1,415 s on 32 vCPUs (AMD EPYC).", "ωB97M-V relaxation and vibrations, in the DFT code (16 atoms): 1,670 s on 16 vCPUs (Intel Xeon)."]}